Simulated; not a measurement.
{"formula": "Rb6Cl5", "space_group": "C2/m", "property": "barrier to an ion's migration", "of": {"ion": "Rb", "charge": 1, "mechanism": "interstitial", "path": "the easiest"}, "method": {"name": "r²SCAN+rVV10 in a supercell, on paths from nudged elastic bands in the learned potential PET-OMat", "program": "The DFT code, with UPET 0.3.1 and ASE 3.30 for the paths", "known_error": "For insulators' own interstitials we have compared only four barriers with measurements, and plain r²SCAN was 0.2 to 0.4 eV too low for F in three fluorites, and 0.06 for Ag in AgBr; none of those tests was on a magnet."}, "notes": ["The barrier is the least energy, above the lowest form of one isolated interstitial, at which the hops that were found join into an endless path. The energy to make the interstitial, its binding to other defects, and zero-point motion are left out.", "The potential's own figures, the hops' lengths and the size corrections come from structures that the learned potential PET-OMat relaxed and DFT didn't. The potential was trained on PBE, and has no notion of charge.", "Each energy has its own size correction, for the strain between the defect and its periodic copies, which the potential finds in a cell of 275 atoms.", "The limiting hop is that of DFT's path, and needn't be the one that sets the potential's own barrier.", "The search follows a limited number of forms and hops, and can miss a lower path.", "Fixed settings of the search for hops, unless a run says otherwise: BFGS relaxes the defect's forms to 0.015 eV/Å or for 150 steps, whichever comes first. Each hop is first relaxed halfway along, in up to 5 of the roomiest ways past the atoms in between. Only hops that may bear on a barrier, and a few more, get a band, by one of those ways. Another way gets one only if its middle lies below that band's top, so a lower way can be missed. A band starts with 5 to 9 images between its ends, and has springs of 1 eV/Å² and the improved tangent. FIRE moves it to 0.3 eV/Å or for 25 steps, and then, with its top image climbing and looser limits for the others, to 0.04 eV/Å or for 80 steps. A band that passes a resting place is split there. A top image that hasn't settled is then moved on its own, by BFGS. A hop is given up if its ends relax to other places, if over 0.12 eV/Å is left on its top image, or if an atom jumps over 2.2 Å between images. In a larger cell BFGS relaxes each form and saddle to 0.01 eV/Å or for 110 steps, with a saddle kept from moving along its unstable mode, or along its band if none is found. It counts as lost there if its fastest atom's distance to one of its 4 nearest neighbours changes by over 0.3 Å. Any band still running 120 minutes into the search is stopped, and so is any relaxation at 180 minutes.", "Fixed settings of the denser bands in PET-OMat: up to 12 hops that still have no saddle, and may decide the easiest path or the barrier that was asked for, get such bands from two starts, and keep the lower. Those have 7 to 35 images between their ends, whatever number the run has set, and springs of 5 eV/Å². FIRE moves them whole for up to 250 steps, and only then do their top images climb, by BFGS. They are given up 220 minutes into the search, and in this potential the search's other two limits on time are 180 minutes longer than usual.", "Fixed settings of DFT's correction of a hop: it takes up to 10 quasi-Newton steps, which start from the potential's force constants and move no atom over 0.2 Å. They end once the next is predicted to change the energy by under 0.02 eV, or 0.06 after the last that is allowed, and that change is added. A saddle whose first forces reach 0.15 eV/Å (rms) is also tested by a step off it, if any step is left.", "The remaining notes are on the crystal's structure and ground state.", "r²SCAN+rVV10 can choose the wrong magnetic order, or give one to a crystal that really has none."], "caution": "Some of these results are doubtful; see the notes after them.", "structure": {"cell": {"a": 8.063, "b": 13.963, "c": 8.063, "beta": 109.5}, "sites": [["Rb", "4i", 0.2481, 0, 0.7521], ["Rb", "8j", 0.2486, 0.1678, 0.2492], ["Cl", "2a", 0, 0, 0], ["Cl", "4g", 0, 0.3329, 0], ["Cl", "4h", 0, 0.1665, 0.5]], "relaxed_in": "r²SCAN+rVV10", "starting_structure": "a calculated one from the Alexandria database"}, "values": {"barrier_eV": 0.18, "path_crosses_the_crystal": "in all three directions", "hops_calculated_in_DFT": [{"between": "form B and form B", "length_Å": 1.96, "direction": "along [1 0 −1]", "saddle_above_the_lowest_form_eV": 0.14}, {"between": "form B and form C", "length_Å": 1.97, "saddle_above_the_lowest_form_eV": 0.14}, {"between": "form A and form B", "length_Å": 1.96, "saddle_above_the_lowest_form_eV": 0.15}, {"between": "form B and form D", "atoms_move_by_Å": [2.92, 2.71], "saddle_above_the_lowest_form_eV": 0.17}, {"between": "form C and form A", "length_Å": 2.24, "direction": "along [1 0 −1]", "saddle_above_the_lowest_form_eV": 0.17}, {"between": "form A and form D", "atoms_move_by_Å": [2.96, 2.58], "saddle_above_the_lowest_form_eV": 0.18}, {"between": "form A and form D", "atoms_move_by_Å": [2.77, 2.69], "saddle_above_the_lowest_form_eV": 0.21}, {"between": "form B and form D", "atoms_move_by_Å": [2.71, 2.69], "saddle_above_the_lowest_form_eV": 0.23}, {"between": "form C and form A", "atoms_move_by_Å": [3.9, 2.58], "saddle_above_the_lowest_form_eV": 0.27}, {"between": "form A and form A", "atoms_move_by_Å": [3.9, 2.58], "saddle_above_the_lowest_form_eV": 0.28}], "energy_above_the_lowest_form_eV": {"form C": 0.0, "form B": 0.0, "form A": 0.01, "form D": 0.17}, "neighbours_of_the_ion_that_moves_farthest": {"at_the_limiting_saddle": "4 Cl at 2.95 to 3.02 Å and 4 Rb at 3.37 to 3.50 Å", "nearest_other_atom_there": "Cl at 5.06 Å", "nearest_Cl_there_had_they_not_moved": "2.61 to 3.08 Å", "nearest_Cl_when_it_is_on_its_lattice_site": "5 at 3.29 Å"}, "size_correction_in_the_barrier_eV": 0.01, "by_the_learned_potential_alone": {"barrier_eV": 0.16, "energies_along_the_limiting_hop_without_size_correction_eV": [0.0, 0.1, 0.18, 0.18, 0.2, 0.22, 0.22], "limiting_hop_bows_by_Å": 0.0}}, "ground_state": {"method": "r²SCAN+rVV10", "program": "dft", "energy_above_hull_meV_per_atom": 36, "magnetic_order": "ferromagnetic", "kind_of_order_is_decided_in_this_method": false}, "notes_on_the_results": {"notes": ["The supercell has 55 atoms and repeats every 13.2 Å, with the crystal's lattice held. The interstitial is made by adding Rb⁺, against a uniform background charge, so no polaron goes with it. The crystal's gap is too narrow to tell whether the interstitial keeps that charge, or passes some of it to the bands.", "As the potential relaxes it, without DFT, the interstitial can rest in several forms. Form A is at (0.26, 0.00, 0.44), with 3 Cl at 3.18 to 3.24 Å and 3 Rb at 3.40 Å. Form B, which is 0.01 eV lower, is at (0.43, 0.10, 0.57), with 3 Cl at 3.20 to 3.26 Å and 3 Rb at 3.38 Å. Form C, which is 0.01 eV lower, is at (0.43, 0.00, 0.27), with 3 Cl at 3.20 Å and 3 Rb at 3.39 Å. Form D, which is 0.20 eV higher, is at (0.38, 0.33, 0.10), with 4 Cl at 2.98 to 3.05 Å and 4 Rb at 3.48 to 3.55 Å.", "The supercell's net moment is 5.0 μB with the interstitial at rest, and 5.0 at the saddle. Each was started from one pattern of spins, and other states of the spins or orbitals, which weren't searched, could shift the barrier.", "On the potential's interstitial and saddle, r²SCAN+rVV10 found forces of 0.07 eV/Å (rms). Relaxing them in r²SCAN+rVV10 moved atoms by up to 0.19 Å. That took 2 steps for the interstitial and 1 step for the saddle.", "Of 40 candidate hops, the potential has a finished band for 34. With no correction for the cell's size, it has the limiting hop's top at 0.22 eV. The lowest hops that this calculation left to the potential are one from form B to form D, in which 2 atoms move together, by 2.96 and 2.71 Å, with its top at 0.22 eV; one from form B to form D, in which 2 atoms move together, by 2.80 and 2.72 Å, at 0.23 eV; another from form B to form D, in which 2 atoms move together, by 2.96 and 2.71 Å, at 0.23 eV. Those with no finished band include one from form B to form D, of 4.24 Å, whose roughly relaxed middle lies at 0.34 eV.", "Joining hops into one network in all three directions takes 0.18 eV, by a calculation that rests partly on structures which only the potential relaxed.", "To the potential this lattice is squeezed, with a mean pressure of 1.0 GPa, which can shift its own values. PET-OMat takes no spins as input, and learned mostly from parallel ones.", "In the supercell the potential has 0.15 eV for the saddle that limits its own easiest path, and on the same structures, with no atom moved, a second potential, MACE-MPA-0, has 0.24 eV.", "The remaining notes are on the crystal's structure and ground state.", "The magnetic order is undecided, since a rougher run with opposed spins, which are slight within the atomic spheres, ended near or below parallel spins and wasn't followed up.", "In r²SCAN+rVV10, a gap as narrow as this crystal's is often half the real one, or less."]}, "run_times": {"this_property": ["The learned potential PET-OMat, relaxations and nudged elastic bands for an interstitial's hops, then single points of the smaller cell in MACE-MPA-0 (56 atoms, at least 34 paths, minima and saddles relaxed again with 276 atoms): 13 min on 16 vCPUs (AMD EPYC).", "The learned potential PET-OMat, finite-difference Hessian to precondition DFT's steps, 14 runs (56 atoms): 18 to 42 s each on 4 vCPUs, summing to 6.0 min.", "r²SCAN+rVV10 single point, 34 runs (56 atoms, 4 k-points, spin-polarised, charged cell): 24 s to 1.9 min each on 16 vCPUs (Intel Xeon), summing to 31 min.", "Together these used 12 vCPU-hours."]}}